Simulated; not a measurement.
{"formula": "LiTl2MnCl6", "space_group": "P-3m1", "property": "relaxed structure and formation energy", "method": {"name": "r²SCAN+U+rVV10 (U = 1.7 eV on Mn)", "program": "our DFT code", "known_error": "On oxides and halides with a U in our tests, it missed measured formation enthalpies by 0.03 eV per atom and volumes by 2% on average. Its competing phases and elements may have used any of our builds. Put on one zero, their energies agreed within 0.13 meV per atom in nine of ten, but about one magnetic run in fifty ended in another state."}, "notes": ["A learned potential took the relaxation's first steps, and DFT finished it. No distortion of lower symmetry was looked for, except any that an order of spins or orbitals brings, so the crystal may be unstable against one.", "The values with spin–orbit coupling rest on a further run, with no atom moved and the spins started along c. All the others leave it out. In our tests on six compounds, our DFT code and VASP differed by 0.01 eV per atom on average in the coupling's effect on the formation energy.", "The hull is built from a list of measured and predicted phases of these elements, in the same method. Most of those were relaxed by a learned potential and then loosely by DFT, which in a few left the potential's cell as it was.", "The energies of the metals with a U, and of O₂, F₂ and Cl₂, each have a shift that is fitted to measured formation enthalpies.", "The states at the Fermi level are averaged over about 0.1 eV.", "The formation energy is relative to bcc Li, hcp Tl, Mn's fitted energy and Cl₂'s fitted energy.", "Our list of phases has no other structure of this formula, so none was compared.", "r²SCAN+U+rVV10 can choose the wrong magnetic order, or give one to a crystal that really has none."], "caution": "Some of these results are doubtful; see the notes after them.", "values": {"formation_energy_eV_per_atom": -1.397, "energy_above_hull_meV_per_atom": 51, "band_gap_eV": 0.0, "states_at_fermi_level_per_eV_per_atom": 0.27, "unenhanced_sommerfeld_coefficient_mJ_per_K2_per_mol_of_atoms": 0.63, "density_g_per_cm3": 4.77, "volume_Å3_per_atom": 23.79, "magnetic_order": "ferromagnetic", "kind_of_order_is_decided_in_this_method": false, "net_moment_μB_per_formula_unit": 4.0, "formation_energy_with_spin_orbit_eV_per_atom": -1.358, "band_gap_with_spin_orbit_eV": 0.0, "states_at_fermi_level_with_spin_orbit_per_eV_per_atom": 0.27, "dimensions_of_bonding": 3, "is_polar": false, "nearest_neighbours_Å": {"Mn–Cl": 2.4, "Li–Cl": 2.5, "Tl–Cl": 3.39}, "neighbours": {"Li": "6 Cl at 2.50 Å [LiCl₆ octahedron, angles 85 to 95°]", "Tl": "12 Cl (3 at 3.39, 6 at 3.40 and 3 at 3.76 Å)", "Mn": "6 Cl at 2.40 Å [MnCl₆ octahedron]", "Cl": "1 Mn at 2.40 Å, 1 Li at 2.50 Å and 4 Tl (1 at 3.39, 2 at 3.40 and 1 at 3.76 Å)"}, "shortest_distances_of_other_pairs_Å": {"Li–Mn": 2.97}, "lowest_mixture_of_other_formulas": [{"formula": "TlMnCl3", "space_group": "Pnma", "share_of_atoms": 0.5, "formation_energy_eV_per_atom": -1.48, "structure_is_from": "the Materials Project"}, {"formula": "LiCl", "space_group": "Fm-3m", "share_of_atoms": 0.2, "formation_energy_eV_per_atom": -2.07, "structure_is_from": "the Materials Project"}, {"formula": "Tl2Cl3", "space_group": "Pnma", "share_of_atoms": 0.167, "formation_energy_eV_per_atom": -1.08, "structure_is_from": "the Materials Project"}, {"formula": "TlCl3", "space_group": "C2/m", "share_of_atoms": 0.133, "formation_energy_eV_per_atom": -0.855, "structure_is_from": "the Materials Project"}], "energy_above_that_mixture_meV_per_atom": 51}, "structure": {"cell": {"a": 6.796, "c": 5.948}, "sites": [["Li", "1a", 0, 0, 0], ["Tl", "2d", "1/3", "2/3", 0.2736], ["Mn", "1b", 0, 0, 0.5], ["Cl", "6i", 0.165, 0.835, 0.7363]], "relaxed_in": "r²SCAN+U+rVV10 (U = 1.7 eV on Mn)", "before_relaxation": {"source": "a calculated one from the Alexandria database", "space_group": "P-3m1", "cell": {"a": 7.002, "c": 6.139}, "sites": [["Li", "1a", 0, 0, 0], ["Tl", "2d", "1/3", "2/3", 0.3032], ["Mn", "1b", 0, 0, 0.5], ["Cl", "6i", 0.1594, 0.8406, 0.7297]]}}, "notes_on_the_results": {"notes": ["Through its 6 Cl, Li shares faces with 6 Tl and 2 Mn, and corners with 6 Tl. Through its 12 Cl, Tl shares faces with 3 Li, 8 Tl and 3 Mn, and corners with 3 Li, 6 Tl and 3 Mn. Through its 6 Cl, Mn shares faces with 2 Li and 6 Tl, and corners with 6 Tl.", "The magnetic order is undecided, since the lowest states are too close to rank with confidence.", "The Mn ions lie on a symmetry axis and, by a rough count from the net moment, may have their d level partly filled. Uniform strains that split it led to no clearly lower state, but no run started from a Jahn–Teller distortion that alternates from ion to ion. So r²SCAN+U+rVV10 could have missed a gap that needs such a distortion, or an order of the orbitals or charges.", "Occupations of the d shells' natural orbitals, out of 1 for each spin, with U = 1.7 eV on Mn: Mn, majority 1.00 × 3, 0.84 × 2 and minority 0.18 × 2, 0.05 × 3.", "The electrons with a U may settle in several states, and this is the lowest that a search found in this cell.", "It has no gap, as the valence and conduction bands overlap, by at least 0.33 eV.", "With spin–orbit coupling it has no gap, as the valence and conduction bands, of both spins together, overlap by at least 0.31 eV. Without it there is none, as they overlap by at least 0.33 eV. The two overlaps come from different k-points, so a change in them needn't all be the coupling's.", "The crystal comes out as a metal with its U, which suits insulators: a U favours moments, and an order of charges or orbitals that would open a gap can be missed."]}, "run_times": {"relaxation_and_ground_state": ["The learned potential PET-OMat, first guess at the structure, which DFT may not use (10 atoms): 8 s on 4 vCPUs (Intel Xeon).", "Our DFT code, r²SCAN+U+rVV10 single point, 15 runs (10 atoms, spin-polarised): from 10 s to 27 s (both of those: 48 k-points) on 4 vCPUs (Intel Xeon), summing to 4.2 min.", "Our DFT code, r²SCAN+U+rVV10 single point, 5 runs (spin-polarised, light settings): from 5 s (10 atoms, 288 k-points) to 41 s (40 atoms, 72 k-points) on 16 vCPUs, summing to 70 s.", "Our DFT code, r²SCAN+U+rVV10 search for the lowest filling of the orbitals, 2 runs (10 atoms, 18 k-points, spin-polarised, light settings): 18 to 66 s each on 4 vCPUs (Intel Xeon).", "Our DFT code, r²SCAN+U+rVV10 relaxation, 3 runs (spin-polarised): from 11 s (20 atoms, 243 k-points, 2 steps) to 24 s (10 atoms, 162 k-points, 8 steps) on 16 vCPUs, summing to 55 s.", "Our DFT code, r²SCAN+U+rVV10 single point, 2 runs (20 atoms, 72 k-points, spin-polarised, light settings): 14 to 28 s each on 16 vCPUs.", "Our DFT code, r²SCAN+U+rVV10 single point with band energies, 4 runs (10 atoms, 486 k-points, spin-polarised): from 7 s (bands at 17 k-points) to 47 s (bands at 422 k-points) on 16 vCPUs, summing to 83 s.", "Our DFT code, r²SCAN+U+rVV10 single point with density of states (10 atoms, 5×5×5 k-mesh, 10×10×10 k-mesh for the density of states, spin-polarised): 14 s on 16 vCPUs (Intel Xeon).", "Our DFT code, r²SCAN+U+rVV10+SOC single point with density of states (10 atoms, 5×5×5 k-mesh, 10×10×10 k-mesh for the density of states): 41 s on 16 vCPUs (Intel Xeon).", "Our DFT code, r²SCAN+U+rVV10+SOC single point with band energies (10 atoms, 5×5×5 k-mesh, bands at 15 k-points): 19 s on 16 vCPUs (Intel Xeon).", "Together these used 1.8 vCPU-hours."]}}